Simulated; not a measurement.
{"formula": "Sr2ZnPdO5", "space_group": "Cmc2_1", "property": "point defect", "of": {"defect": "Co on Zn's site"}, "method": {"name": "HSE06 supercell at one k-point, with the atoms held where r²SCAN left them after a search in PBEsol, and corrected for its size", "program": "VASP 6.6.1, with our DFT code for the band gap and the permittivities, and pydefect 0.10.1 for the correction", "known_error": "Twelve levels of V to Ni in five semiconductors, none an oxide or halide, lay 0.2 eV too near the valence band on average and up to 0.75."}, "notes": ["Charges from +3 to −1 were calculated, in a supercell of 90 atoms whose images lie 10.3 Å apart. There, at one mean-value k-point, away from Γ, VASP relaxed 30 defect structures with PBEsol, and then, with r²SCAN, the best at each charge that the defect held. A relaxation stops, often at its first step in the second functional, once it is predicted to gain under 4 meV more in the first or 8 meV in the second, and that gain is counted. One that runs out of steps may have up to 50 meV left. The size correction (after Kumagai and Oba) uses a static permittivity of 12.5 to 17.6 by axis.", "Where Co has a partly filled d or f shell, its levels are less sure, since its structures and spins come from semilocal functionals, and a hybrid too can misplace such a shell. This method has missed carriers that trap themselves on low-spin Co in its oxides, so it may miss one on Pd here, and a level near a band edge may in truth be deeper.", "Only the nearest neighbours are listed, so longer bonds may be left out.", "The remaining notes are on the crystal's structure and ground state.", "The gap of an oxide of Zn, Cd, In or tetravalent Sn in r²SCAN is often half the real one."], "caution": "Some of these results are doubtful; see the notes after them.", "values": {"host_band_gap_eV": 1.92, "stable_charges": null, "transition_levels": [{"charges": "+1/-1", "above_valence_band_eV": null, "below_conduction_band_eV": null}]}, "structure": {"cell": {"a": 3.28, "b": 14.184, "c": 10.296}, "sites": [["Sr", "4a", 0, 0.0998, 0], ["Sr", "4a", 0, 0.1297, 0.3717], ["Zn", "4a", 0, 0.4496, 0.2193], ["Pd", "4a", 0, 0.2174, 0.6521], ["O", "4a", 0, 0.0723, 0.6232], ["O", "4a", 0, 0.2745, 0.0289], ["O", "4a", 0, 0.2989, 0.2735], ["O", "4a", 0, 0.358, 0.678], ["O", "4a", 0, 0.4989, 0.3881]], "relaxed_in": "r²SCAN", "starting_structure": "a calculated one from the Alexandria database"}, "ground_state": {"method": "r²SCAN", "program": "our DFT code", "energy_above_hull_meV_per_atom": 63, "magnetic_order": "none"}, "notes_on_the_results": {"notes": ["VASP then ran HSE06 on seven of the defect's structures and on the perfect cell, with the atoms held. Those are the states that were stable in r²SCAN or might become so, with any other spin that lay lowest in PBEsol but that neither of the two could hold, and the hybrid hasn't tested any other charge. The valence-band top is the perfect cell's highest level, moved by r²SCAN's step from its k-point to the true top, and the gap of 1.9 eV is HSE06's by our DFT code.", "The study in r²SCAN has these doubts. At a charge of −1, but for the move of the conduction-band bottom to HSE06's, electrons are bound hardly more deeply than in the perfect crystal, if at all, and may lie on the host. So that charge isn't counted. Whether a charge more negative than 0 is stable isn't known, since that turns on an energy that this method can't give. The hybrid ran only on its structures, so a level beside a charge of −1 isn't settled here either.", "As the Fermi level rises through the gap, the defect's charge seems to go from +1 to −1. (+1/−1) isn't settled, and came out 1.38 eV above the valence-band top and 0.54 eV below the conduction-band bottom. It takes more than one electron at once (negative U), and there the charge 0 lies 0.15 eV higher.", "Counting from the valence-band top, the study from r²SCAN's energies, in the same gap, has (+3/+1) at 0.10 eV; (+1/0) at 1.45 eV; (0/−1) at 1.61 eV. Not all of that study's levels are settled.", "At a charge of +1, with four unpaired electrons and 77% of the atoms' spin on one Co, it has 4 O at 1.75 to 2.07 Å, where Zn had 4 O at 1.87 to 2.21 Å. At a charge of −1, with four unpaired electrons and 51% of the atoms' spin on one Co, it has 4 O at 1.75 to 2.01 Å, where Zn had 4 O at 1.87 to 2.21 Å."]}, "run_times": {"this_property": ["Our DFT code, r²SCAN single point (18 atoms, 81 k-points): 49 s on 4 vCPUs (Intel Xeon).", "Our DFT code, HSE06 single point with band energies (18 atoms, 80 k-points, bands at 4 k-points): 2.2 min on 16 vCPUs (AMD EPYC).", "Our DFT code, r²SCAN single point with band energies (18 atoms, 80 k-points, bands at 4 k-points): 23 s on 4 vCPUs (Intel Xeon).", "Our DFT code, r²SCAN DFPT Γ-point phonons, permittivity and Born charges with their ground state (18 atoms, 120 k-points, further k-points of its own for the field's response): 76 s on 16 vCPUs (AMD EPYC).", "pydefect, finite-size charge corrections, 37 runs: 2 to 3 s each on 4 vCPUs, summing to 83 s.", "Its runs, timed or not, include those on the perfect crystal, and the semilocal search for the defect's structures."]}}